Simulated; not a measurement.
{"film": "amorphous In–Zn oxide (In:Zn = 2:1)", "defect": "an oxygen vacancy", "method": "Plane-wave PAW DFT in VASP 6.6.1, with the potentials In_d, Ga_d_GW, Zn, O and H, at 450 eV, in a periodic amorphous cell of about 72 metal atoms, made self-consistent at the one k-point (¼, ¼, ¼). Each run begins with a rough one in PBEsol, which in a charged cell gives a BRMIX warning, as it starts from neutral atoms. Every run is a single point at a structure that r²SCAN relaxed in our DFT code, in a cell that a learned potential had quenched. A defect's structure is a minimum from a search about one site. It needn't be the lowest there, nor its charge the stable one. The cell has one defect for about 100 O, and a uniform background cancels any charge. Its O are matched to the perfect film's by the least movement, which also names any vacant site, and a distance from the defect is from the nearest of that site and its H. r²SCAN and LAK are meta-GGAs, and HSE06 is a screened hybrid. A hyperfine coupling, as ESR or ENDOR sees it, is between the cell's one unpaired electron and a nucleus, with the atoms at rest, scalar relativity and no spin–orbit coupling. It has an isotropic (Fermi contact) part and a dipolar one, and its principal values include both. The core's polarisation is included for O, and left out for the metals. The nuclear g-factors are 5.586 for ¹H, −0.758 for ¹⁷O, 1.231 for ¹¹⁵In, 1.344 for ⁶⁹Ga and 0.350 for ⁶⁷Zn, from PySCF's table. An atom's spin is that within its own sphere, so the atoms' spins add up to less than one, and H's small sphere holds only about 37% of a neutral H atom's. The spread is the share of the atoms over which the spin lies, by the participation ratio of their spins' sizes. The pattern's standard deviation is that in field of all the ESR lines together, resolved splittings included, from the couplings of all the cell's In, Ga and H, taken as those isotopes, over all directions, at a g of 2 and in a much greater field. It isn't one line's width, and where one nucleus gives most of it, ESR may see separate lines. In, Ga and Zn count as bonded to O within 2.65, 2.35 and 2.5 Å, and to H within 2.45, 2.2 and 2.25, and H to O within 1.3.", "film's_making": "The film is modelled by 8 cubic, periodic and stoichiometric cells of 168 atoms, with no surface and no hydrogen of their own. A learned potential cooled each from a melt, at 30 K/ps from 1,900 to 700 K, at no pressure. Most compositions were cooled more slowly, but those like this one then tend to crystallise. r²SCAN relaxed the cells to zero pressure, though a cube keeps a shear stress of about 1 GPa, and aged them: it put a vacancy (neutral, and +2) or a proton at each O, or a hydride beside each metal atom, relaxed, undid that and relaxed again, and kept any form that was over 0.04 eV lower with no O–O or metal–metal bond. A wider search can still find lower ones. A sputtered or ALD film isn't made so, and its structure may differ.", "known_errors": "Such a form is almost never the stable one, and many sites have none. Of about 2,100, 99% lay over the mean of the two neighbouring charges in HSE06, and a neutral H atom by 1.7 to 3.2 eV. In eight small radicals in r²SCAN, each element's largest principal values were on average within 3% of those of PySCF with all electrons. In another, whose spin lies in a p orbital of O, r²SCAN's isotropic part there was 50% too large, and HSE06's 4%. At a Zn with spin in its d shell, the core's term that is left out can exceed the isotropic coupling. In six defects' cells in r²SCAN, four k-points moved the largest isotropic coupling by at most 3%, though in three the gap closed, so a larger cell, which wasn't tried, might not hold the electron so. LAK's and HSE06's values are at r²SCAN's structure, and would differ at their own. No second code has repeated a film.", "lab_check": "Against the largest principal values at ten nuclei, of interstitial Zn in ZnSe, H in CaF₂, muonium in MgO and the radicals ZnH, GaO and InO, HSE06's median miss was 5%, with eight within 30%, which passes our bars of 15% and three quarters. r²SCAN's was 5%, and LAK's 6%. But the only Ga and In among them, in GaO and InO, were 46 and 68% too small in HSE06, 30 and 44% in r²SCAN, and 10 and 12% in LAK. We found no measured coupling of a vacancy, or in a film.", "series": "Hyperfine couplings: oxygen vacancies in amorphous In–Zn oxide (In:Zn = 2:1)", "cell": {"name": "cell 6, site 112", "atoms_with_no_defect": "In48 Zn24 O96", "side_Å": 13.01, "film's_density_g/cm³": 6.48}, "charge": "+1", "metals_about_the_vacant_site_in_the_perfect_film": "In3", "atoms_within_4_Å_of_the_defect_or_described_below,_by_their_numbers_in_this_cell,_xyz_in_Å": "the vacant site: 0.00 0.00 0.00; In 5: -1.41 -1.18 -0.49; In 26: 1.33 -0.66 1.51; In 31: 0.44 1.96 -0.81; O 144: 1.74 1.22 0.72; O 104: -1.50 2.21 0.04; O 86: -0.16 -2.02 -1.92; O 72: 0.96 -2.73 1.00; O 154: -2.63 0.03 -1.67; O 109: -1.92 -2.23 1.25; O 165: 0.18 -0.55 3.23; Zn 50: 0.95 -3.29 -0.85; O 134: -0.74 2.37 -2.54; Zn 62: -3.29 1.39 -0.41; O 123: 3.57 -0.63 -0.52; O 83: 2.40 2.09 -1.83; Zn 56: -1.29 3.18 1.63; In 44: -1.62 0.66 -3.40; O 156: 0.22 2.74 2.85; In 36: 2.29 -3.54 2.44", "about_this_form": ["This form is a minimum in r²SCAN, but not in HSE06. Relaxing it in HSE06 in our DFT code led to another structure, with a move of 0.7 Å. All values here, HSE06's included, are at r²SCAN's structure.", "In r²SCAN this form's highest filled level lies over the conduction edge or within 0.6 eV of it, so in a larger cell the band may take its electrons."], "electrons": "one more than O²⁻, OH⁻, H⁻ and H₂ need", "spin's_spread": {"r²SCAN": 0.084, "LAK": 0.073, "HSE06": 0.067}, "atom_with_the_most_spin_in_its_sphere": {"r²SCAN": "In 5", "LAK": "In 5", "HSE06": "In 5"}, "nuclei,_which_are_any_H_and_the_atoms_with_the_most_spin_or_contact_density": [{"nucleus": "¹¹⁵In of atom 5", "neighbours": "O at 2.08, 2.08, 2.10 and 2.24 Å; nearest metal Zn at 3.18 Å", "from_the_defect_Å": 1.9, "in_the_perfect_film": "O at 2.02, 2.09, 2.09, 2.10 and 2.21 Å; nearest metal Zn at 3.15 Å", "moved_from_there_Å": 0.13, "spin_in_s,_p_and_d": {"r²SCAN": "0.064 0.049 0.007", "LAK": "0.070 0.057 0.005", "HSE06": "0.077 0.051 0.009"}, "isotropic_coupling_MHz": {"r²SCAN": 1983, "LAK": 2076, "HSE06": 2163}, "principal_values_MHz": {"r²SCAN": [1923, 1928, 2100], "LAK": [2007, 2011, 2211], "HSE06": [2096, 2101, 2293]}}, {"nucleus": "¹⁷O of atom 109", "neighbours_(and_how_many_O_each_metal_has)": "In at 2.10 Å (4 O), In at 2.20 Å (6 O), In at 2.21 Å (5 O), In at 2.29 Å (6 O)", "from_the_defect_Å": 3.2, "in_the_perfect_film": "In at 2.10 Å (5 O), In at 2.19 Å (6 O), In at 2.19 Å (5 O), In at 2.27 Å (6 O)", "moved_from_there_Å": 0.05, "spin_in_s,_p_and_d": {"r²SCAN": "0.005 0.047 0.000", "LAK": "0.006 0.051 0.000", "HSE06": "0.006 0.048 0.000"}, "isotropic_coupling_MHz": {"r²SCAN": -48.5, "LAK": -50.9, "HSE06": -52.1}, "principal_values_MHz": {"r²SCAN": [-39.3, -39.6, -66.5], "LAK": [-41.6, -41.8, -69.2], "HSE06": [-42.3, -42.8, -71.1]}}, {"nucleus": "¹⁷O of atom 86", "neighbours_(and_how_many_O_each_metal_has)": "Zn at 2.00 Å (4 O), In at 2.08 Å (4 O), In at 2.17 Å (5 O), In at 2.31 Å (6 O)", "from_the_defect_Å": 2.79, "in_the_perfect_film": "Zn at 1.99 Å (4 O), In at 2.09 Å (5 O), In at 2.14 Å (5 O), In at 2.21 Å (6 O)", "moved_from_there_Å": 0.16, "spin_in_s,_p_and_d": {"r²SCAN": "0.006 0.046 0.000", "LAK": "0.006 0.052 0.000", "HSE06": "0.006 0.044 0.000"}, "isotropic_coupling_MHz": {"r²SCAN": -50.5, "LAK": -53.6, "HSE06": -55.3}, "principal_values_MHz": {"r²SCAN": [-41.5, -41.7, -68.3], "LAK": [-44.1, -44.3, -72.2], "HSE06": [-46.1, -46.5, -73.4]}}, {"nucleus": "¹¹⁵In of atom 26", "neighbours": "O at 2.08, 2.08, 2.09 and 2.16 Å; nearest metal In at 3.17 Å", "from_the_defect_Å": 2.12, "in_the_perfect_film": "O at 2.07, 2.12, 2.12, 2.14 and 2.28 Å; nearest metal Zn at 3.20 Å", "moved_from_there_Å": 0.1, "spin_in_s,_p_and_d": {"r²SCAN": "0.017 0.011 0.005", "LAK": "0.016 0.011 0.006", "HSE06": "0.020 0.012 0.006"}, "isotropic_coupling_MHz": {"r²SCAN": 530, "LAK": 441, "HSE06": 565}, "principal_values_MHz": {"r²SCAN": [512, 514, 563], "LAK": [422, 423, 479], "HSE06": [546, 547, 602]}}, {"nucleus": "¹¹⁵In of atom 31", "neighbours": "O at 2.13, 2.13, 2.14, 2.17 and 2.22 Å; nearest metal In at 3.19 Å", "from_the_defect_Å": 2.17, "in_the_perfect_film": "O at 2.07, 2.19, 2.20, 2.21, 2.26 and 2.33 Å; nearest metal Zn at 3.19 Å", "moved_from_there_Å": 0.13, "spin_in_s,_p_and_d": {"r²SCAN": "0.010 0.007 0.004", "LAK": "0.008 0.006 0.004", "HSE06": "0.011 0.007 0.004"}, "isotropic_coupling_MHz": {"r²SCAN": 295, "LAK": 225, "HSE06": 318}, "principal_values_MHz": {"r²SCAN": [283, 285, 317], "LAK": [211, 213, 250], "HSE06": [304, 307, 343]}}, {"nucleus": "¹¹⁵In of atom 36", "neighbours": "O at 2.12, 2.15, 2.19, 2.20 and 2.25 Å; nearest metal In at 3.17 Å", "from_the_defect_Å": 4.87, "in_the_perfect_film": "O at 2.08, 2.15, 2.20, 2.21 and 2.25 Å; nearest metal In at 3.23 Å", "moved_from_there_Å": 0.07, "spin_in_s,_p_and_d": {"r²SCAN": "0.003 0.001 0.000", "LAK": "0.003 0.001 0.000", "HSE06": "0.003 0.001 0.000"}, "isotropic_coupling_MHz": {"r²SCAN": 96.2, "LAK": 74.9, "HSE06": 89.5}, "principal_values_MHz": {"r²SCAN": [94.3, 94.8, 99.4], "LAK": [73.0, 73.4, 78.4], "HSE06": [87.7, 88.0, 93.0]}}], "ESR_pattern's_standard_deviation_mT": {"whole": {"r²SCAN": 214.2, "LAK": 219.9, "HSE06": 232.9}, "without_the_nucleus_that_adds_most": {"r²SCAN": 66.2, "LAK": 53.4, "HSE06": 69.7}}, "run_times": ["r²SCAN single point with spin, and hyperfine couplings, in VASP (167 atoms): 1,437 s on 16 vCPUs (AMD EPYC).", "LAK single point with spin, and hyperfine couplings, in VASP (167 atoms): 1,878 s on 16 vCPUs (AMD EPYC).", "HSE06 single point with spin, and hyperfine couplings, in VASP (167 atoms): 3,940 s on 32 vCPUs (AMD EPYC)."]}